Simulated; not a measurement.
{"title": "A matched pair for the selective deposition of P-doped Si: PCl₃, with no inhibitor, on bare Si and on dried SiO₂", "precursor": "PCl₃ [phosphorus trichloride]", "series": ["Selective deposition: each precursor, with no inhibitor, on two surfaces. The first is bare Si(100), with buckled dimers (p(2×2)), and the second is dried amorphous SiO₂, with strained, exposed Si and 1.4 free OH per nm²", "Selective deposition: PCl₃ [phosphorus trichloride], with no inhibitor, on two surfaces. The first is bare Si(100), with buckled dimers (p(2×2)), and the second is each member in turn"], "method": "Plane-wave PAW DFT, on periodic slabs. Learned potentials quenched any glass and proposed the poses and paths, and r²SCAN+rVV10 refined the lowest, so it gives the structures, bond lengths and charges. The other functionals' energies are single points on those structures, with hybrids only where the slab has a gap. A lower pose or path may exist, and only a few sorts of first reaction were searched.", "known_errors": "Such calculations failed our test of whether they predict a measured selectivity. A kinetic rule, which we fixed beforehand, turned their energies into a call of growth on one surface, on the other, or with no selectivity. It was right for 22 of 50 published cases (44%), where always saying “no selectivity” is right for 25. Of the 25 selective cases it got 6 and had 3 backwards, and it called 9 of the other 25 selective. Where all the functionals agreed it was right for 19 of 38. On 24 further cases it got 11, as does that same guess. This tests the slabs, the energies and that rule together, and says nothing of any one energy's accuracy. The simpler comparisons of rates that are given here weren't tested themselves, and neither they nor the methods' agreement should be read as a forecast of whether or where a film grows. Each surface is one small, ideal patch, which is taken to stay as it is. A rate is that of the most reactive site that was found, however scarce, so a face with few such sites can seem as reactive as one with many. Steps, grain boundaries, dirt, later reactions, the precursor's decomposition in the gas and the growth of nuclei are left out, so a ratio of first steps' rates isn't a film's selectivity. This method's transition states missed our check against measurements: r²SCAN+rVV10 put 18 of 19, mostly of small molecules on silicon and metals, lower against the gas than experiments do, and was off by 0.38 eV on average (76% of their mean size, or 3.7 decades in a rate at 250 °C), and rev-vdW-DF2 by 0.30 eV (59%). A second check judged r²SCAN+rVV10's mean errors by pass marks that we fixed beforehand. Its measurements are mostly of small molecules, and its desorptions mostly of weakly bound ones, near 200 K. The 55 free-energy barriers to desorption from metals were 22% off, mostly too high, which passes, but is no better than guessing one value for all (rev-vdW-DF2 was 30% off, mostly too low, and misses). Without Au and Ag r²SCAN+rVV10's error is 32%, which would miss. The 31 on bare oxides and graphite were 18% off, which passes (rev-vdW-DF2 was 29% off, and misses). The 20 prefactors of desorption were 1.5 decades off, mostly too high, which only just passes, but is no better than guessing one value for all. The 16 free-energy barriers to a first reaction on metals were 26% off, mostly too low, which misses (rev-vdW-DF2 was 26% off, mostly too low, and misses). The 14 free-energy barriers to a layer's decomposition on metals were 51% off, mostly too high, which misses, and is no better than guessing one value for all (rev-vdW-DF2 was 50% off, and misses). The worst was four times too high, in a perfect layer that left its fragments no free site, and 3 more layers gave no value. The 10 chances that a precursor reacts at a collision were 4.2 decades off, too high in 8, which misses, and is no better than guessing one value for all (rev-vdW-DF2 was 4.0 decades off, too high in 8, and misses). About half of those references are our estimates from the dose that saturates a face, whereas the calculation is for its best site. The 12 chances that H₂ or CH₄ reacts at a collision with a metal were 1.6 decades off, too high in 12, which passes (rev-vdW-DF2 was 1.0 decades off, too high in 10, and passes). The 43 full layers' densities were 27% off, which misses. On metals the outcome was right for 42 of 43 molecules that react on heating, and 18 of 27 that leave whole, which misses. Another 5 of its slowest cases hadn't ended. No rate was checked for a precursor of Mo, Ru or Hf, on a native oxide, or for any precursor on a layer. The dried SiO₂ slab isn't in its lowest form. The values here count from the slab as it was prepared, unless they say otherwise. ", "definitions": "Energies are electronic ones, in eV, with no zero-point term. A binding energy, a top and a reaction energy count from the surface and the molecule apart, and are negative where they lie lower. A reaction's top is its highest saddle, or what stands in for one, and its products may lie higher still. Its barrier is that top above the whole molecule's bound state, as it's given. No barrier was searched between that state and the gas or a path's start, so the desorption barrier is taken as the binding's size. A reaction's values are those of the site where its path was followed, and its product may lie lower at another. A table of the fastest reaction's rates takes each method's own fastest at each temperature. A star marks what is bound to the surface, and ·H a molecule or ligand that has taken up a hydrogen.", "rates": {"about": "Rates are by transition-state theory, from each named method's energies on r²SCAN+rVV10's structures, with a value for each temperature. The spread is the range of the methods' logarithms. rev-vdW-DF2 and optB88-vdW are close kin, so their agreement shows little. Gases are ideal, with their translation, rigid rotation, symmetry number and spin. Calculated vibrations are r²SCAN+rVV10's harmonic ones, of the whole molecule and of the surface's light atoms that it engages. A small imaginary one counts as real, and any under 50 cm⁻¹ is raised to that. Estimated vibrations come from a rule of ours, which turns a gas's rigid motions into soft vibrations and is fitted to calculated ones, so their prefactors are only typical ones. On 919 calculated states, most of them outside that fit, it misses the free energy's thermal part by 12% on average (about 13-fold in a rate at 280 °C), and by far more with bulky ligands, so it's shifted to match a like calculated state where there is one. Every site is taken to cover 0.2 nm², to match the calculated one, to ignore its neighbours and to trap each molecule that strikes it while it's empty. Desorption follows from that by detailed balance. “At once” marks a constant over kT/h, about 10¹³ s⁻¹, where this theory fails and no spread is given. A reaction's rate is how fast an unreacted site is converted for good, if that were its only reaction. A product can fall back until its by-product leaves, or until a further step uses it up, which is assumed to take a second. Only the time that a site spends unreacted is counted, so a rate can exceed that step's. A reaction with no barrier, whose product lies below the bound molecule, is taken straight from the gas, with no wait as that molecule, so its rate is an upper limit. The rate includes the wait for a molecule, so it can't exceed the collisions, and methods that all reach that limit may still differ on the barrier. Tunnelling, other conformers and a weakly bound molecule's free gliding are left out, so the spread isn't the whole error. These are single steps on an ideal face, and not rates of growth.", "celsius": [400, 500, 600], "pressures_Pa": {"precursor": 10}}, "surfaces": {"bare Si": {"is": "bare Si(100), with buckled dimers (p(2×2))", "note": "The p(2×2) buckling stands in for the real face's closely related c(4×2).", "slab's_band_edges_from_the_vacuum_eV": {"r²SCAN+rVV10": {"highest_filled": -5.35, "lowest_empty": -4.9}, "HSE06-D3(BJ)": {"highest_filled": -5.51, "lowest_empty": -4.7}}}, "dried SiO₂": {"is": "dried amorphous SiO₂, with strained, exposed Si and 1.4 free OH per nm²", "note": "This is one patch of 1.5 nm² of one glass, whose sites differ from each other and from other patches'. It has strained small rings, and hollows about 5 Å deep. Its two silanols are a vicinal pair, with no hydrogen bond. One top Si is strongly flattened, and may be unusually reactive.", "slab's_band_edges_from_the_vacuum_eV": {"r²SCAN+rVV10": {"highest_filled": -8.0, "lowest_empty": -2.2}, "HSE06-D3(BJ)": {"highest_filled": -8.93, "lowest_empty": -2.02}}}}, "precursor_on_the_clean_surfaces": {"bare Si": {"cell": "1.18 nm², 72 atoms before the gas, 2×2 k-points and 510 eV", "whole_molecule": {"held_by": "1 bond between its P and the face's Si", "shortest_distances_Å": {"its P to the face's Si": 2.3}, "binding_energy_eV": {"r²SCAN+rVV10": -1.09, "rev-vdW-DF2": -0.92, "optB88-vdW": -0.97, "HSE06-D3(BJ)": -1.28, "spread": "0.36 eV (33%)"}, "vibrations": "calculated", "desorption": {"log10_prefactor_per_second_at_500_C": 16.4, "log10_rate_constant_per_second": {"r²SCAN+rVV10": [9.5, 10.4, 11.1], "rev-vdW-DF2": [10.8, 11.5, 12.1], "optB88-vdW": [10.4, 11.2, 11.8], "HSE06-D3(BJ)": [8.1, 9.2, 10.0], "spread": [2.7, 2.3, 2.1]}}}, "fastest_reaction_by_r²SCAN+rVV10_at_500_C": {"equation": "PCl₃ → PCl₂* + Cl*", "doubts": ["Some of these results are doubtful; see the notes after them."], "sort": "scission of its P–Cl bond", "reaction_energy_eV": {"r²SCAN+rVV10": -3.23, "rev-vdW-DF2": -2.98, "optB88-vdW": -3.13, "HSE06-D3(BJ)": -3.4, "spread": "0.42 eV (13%)"}, "vibrations": "calculated", "notes_on_the_results": {"doubts": ["No barrier was found on the path to its product, so its rate is an upper limit."]}}, "log10_rate_of_the_fastest_reaction_per_site_per_second": {"r²SCAN+rVV10": [4.2, 4.2, 4.2], "rev-vdW-DF2": [4.2, 4.2, 3.9], "optB88-vdW": [4.2, 4.2, 4.1], "HSE06-D3(BJ)": [4.2, 4.2, 4.2], "spread": [0.0, 0.0, 0.3]}, "other_reactions": [{"equation": "PCl₃ → PCl* + Cl* + Cl*", "r²SCAN+rVV10": {"reaction_energy_eV": -3.91}, "notes_on_the_results": {"doubts": ["No path was found."]}}]}, "dried SiO₂": {"cell": "1.45 nm², 95 atoms before the gas, 1×1 k-points and 540 eV", "whole_molecule": {"held_by": "1 hydrogen bond between its Cl and the face's H", "shortest_distances_Å": {"its Cl to the face's H": 2.58}, "bader_charge_of_the_bound_molecule_e": 0.02, "binding_energy_eV": {"r²SCAN+rVV10": -0.6, "rev-vdW-DF2": -0.53, "optB88-vdW": -0.76, "HSE06-D3(BJ)": -0.73, "ωB97M-V": -0.66, "spread": "0.23 eV (38%)"}, "vibrations": "calculated", "desorption": {"log10_prefactor_per_second_at_500_C": 15.6, "log10_rate_constant_per_second": {"r²SCAN+rVV10": [12.4, 12.8, 13.1], "rev-vdW-DF2": [12.9, "at once", "at once"], "optB88-vdW": [11.2, 11.7, 12.2], "HSE06-D3(BJ)": [11.4, 12.0, 12.4], "ωB97M-V": [11.9, 12.4, 12.8], "spread": [1.7, null, null]}}}, "fastest_reaction_by_r²SCAN+rVV10_at_500_C": {"equation": "PCl₃ → PCl₂* + Cl*, opening one of the face's Si–O bonds", "doubts": ["Some of these results are doubtful; see the notes after them."], "sort": "scission of its P–Cl bond", "lengths_at_its_top_Å": {"P–Cl, parting": 2.09, "O–Si, parting": 2.13, "P–O, forming": 2.04, "Cl–Si, forming": 3.53}, "bader_charge_of_the_gas's_atoms_at_its_end_e": 0.07, "barrier_eV": {"r²SCAN+rVV10": 0.43, "rev-vdW-DF2": 0.5, "optB88-vdW": 0.61, "HSE06-D3(BJ)": 0.45, "ωB97M-V": 0.64, "spread": "0.21 eV (49%)"}, "top_eV": {"r²SCAN+rVV10": -0.16, "rev-vdW-DF2": -0.03, "optB88-vdW": -0.15, "HSE06-D3(BJ)": -0.27, "ωB97M-V": -0.03, "spread": "0.24 eV (150%)"}, "reaction_energy_eV": {"r²SCAN+rVV10": -1.72, "rev-vdW-DF2": -1.42, "optB88-vdW": -1.6, "HSE06-D3(BJ)": -1.87, "ωB97M-V": -1.69, "spread": "0.45 eV (26%)"}, "vibrations": "calculated", "log10_prefactor_per_second_at_500_C": 11.4, "notes_on_the_results": {"doubts": ["By r²SCAN+rVV10 at 500 °C its product mostly falls back, so its rate rests on the assumed further step, and would be higher if that is quicker."]}}, "log10_rate_of_the_fastest_reaction_per_site_per_second": {"r²SCAN+rVV10": [-1.6, -3.1, -4.3], "rev-vdW-DF2": [-3.8, -5.0, -5.1], "optB88-vdW": [-2.4, -3.8, -4.0], "HSE06-D3(BJ)": [-0.4, -2.1, -3.4], "ωB97M-V": [-1.8, -3.3, -4.4], "spread": [3.4, 2.9, 1.7]}, "other_reactions": [{"equation": "O–H* + PCl₃ → O–PCl₂* + HCl", "r²SCAN+rVV10": {"top_eV": 0.78, "reaction_energy_with_the_by_product_in_the_gas_eV": -0.42}}]}}, "comparison": {"about": "These are calculated steps on ideal slabs, and no forecast of whether or where a film grows, even where the methods agree. A rule that we built on such steps called 22 of 50 published cases of selective deposition rightly (44%), where always saying “no selectivity” gets 25. What follows comes from the same states as the rates above. The precursor's uptake is how often an empty site gains it for at least a second. Where the bound molecule stays that long, every collision is assumed to count, less any that a calculated saddle before that state turns back. Otherwise it's the collisions times the chance of its likeliest reaction that leaves its central atom there. It has a range where a product can fall back or carry that atom off, or where the whole molecule, if it ignored its neighbours, would fill most sites but leaves within a second, as the further step that uses that state up takes a second or no time. Where r²SCAN+rVV10 has a by-product leave within that second, its calculated exit is the further step, and gives no range.", "log10_of_the_precursor's_uptake_on_bare Si_over_that_on_dried SiO₂": {"r²SCAN+rVV10": ["4.2 to 5.8", "4.2 to 7.3", "4.2 to 8.4"], "rev-vdW-DF2": ["5.2 to 8.0", "5.1 to 9.2", "4.7 to 9.1"], "optB88-vdW": ["4.3 to 6.7", "4.3 to 8.1", "4.2 to 8.1"], "HSE06-D3(BJ)": ["3.4 to 4.7", "3.5 to 6.3", "3.6 to 7.6"], "spread": [3.3, 2.9, 1.5]}, "at_500_C": "By r²SCAN+rVV10, on bare Si the precursor is taken up by reacting (PCl₃ → PCl₂* + Cl*), at about 10^4 s⁻¹. On bare Si DFT didn't search for a barrier on the way to that path's start, so the rate may be too high. On dried SiO₂ the precursor is taken up by reacting (PCl₃ → PCl₂* + Cl*, opening one of the face's Si–O bonds), at about 10^-3 s⁻¹, or at about 10^0 s⁻¹ if that product, which can fall back, is used up at once. Its calculated uptake is at least tenfold faster on bare Si by all 4 methods."}, "run_times": {"about": "Measured hours of all the calculations that this pair draws on, most of which other records share. A card is a GPU.", "programs": ["dft", "PET-MAD-S 1.6.0", "simple-dftd3 1.7"], "r²SCAN+rVV10": {"core_hours": 62.68}, "rev-vdW-DF2": {"core_hours": 4.15}, "optB88-vdW": {"core_hours": 5.29}, "HSE06-D3(BJ)": {"core_hours": 16.3}, "ωB97M-V": {"core_hours": 24.77}, "searches, and other runs": {"core_hours": 62.37, "card_hours": 0.09}}}